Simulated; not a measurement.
{"formula": "CeMnAl2", "space_group": "Cmcm", "property": "relaxed structure and formation energy", "method": {"name": "r²SCAN", "program": "dft", "known_error": "On magnetic metals in our tests, it missed measured formation enthalpies by 0.08 eV per atom and volumes by 2% on average. Its competing phases and elements may have used any of our builds. Put on one zero, their energies agreed within 0.13 meV per atom in nine of ten, but about one magnetic run in fifty ended in another state."}, "notes": ["A learned potential took the relaxation's first steps, and DFT finished it. No distortion of lower symmetry was looked for, except any that an order of spins or orbitals brings, so the crystal may be unstable against one.", "The hull is built from a list of measured and predicted phases of these elements, in the same method. Most of those were relaxed by a learned potential and then loosely by DFT, which in a few left the potential's cell as it was.", "In our tests the cohesive energies of 22 transition metals missed by 0.4 eV per atom on average, and a compound carries its elements' errors in proportion.", "The states at the Fermi level are averaged over about 0.1 eV.", "The formation energy is relative to fcc Ce, antiferromagnetic δ-Mn (lower in r²SCAN than its usual form) and fcc Al.", "Our list of phases has no other structure of this formula, so none was compared.", "r²SCAN leaves the 4f electron of trivalent Ce at the Fermi level, which can make an insulator a metal. A partly filled 4f shell has several states in r²SCAN, and a calculation can end in one that is up to 0.1 eV per atom above the lowest.", "r²SCAN can give a metal moments that are too large, or that the real one lacks, and can choose the wrong order."], "caution": "Some of these results are doubtful; see the notes after them.", "structure": {"cell": {"a": 4.146, "b": 9.147, "c": 7.672}, "sites": [["Ce", "4c", 0, 0.0426, 0.25], ["Mn", "4c", 0, 0.8151, 0.25], ["Al", "8f", 0, 0.3421, 0.0414]], "relaxed_in": "r²SCAN", "before_relaxation": {"source": "a calculated one from the Alexandria database", "space_group": "Cmcm", "cell": {"a": 4.361, "b": 9.291, "c": 7.071}, "sites": [["Ce", "4c", 0, 0.0463, 0.25], ["Mn", "4c", 0, 0.8187, 0.25], ["Al", "8f", 0, 0.3445, 0.0501]]}}, "values": {"formation_energy_eV_per_atom": -0.358, "energy_above_hull_meV_per_atom": 39, "cohesive_energy_eV_per_atom": 3.95, "band_gap_eV": 0.0, "states_at_fermi_level_per_eV_per_atom": 0.26, "unenhanced_sommerfeld_coefficient_mJ_per_K2_per_mol_of_atoms": 0.61, "density_g_per_cm3": 5.69, "volume_Å3_per_atom": 18.18, "magnetic_order": "antiferromagnetic", "kind_of_order_is_decided_in_this_method": false, "net_moment_μB_per_formula_unit": 0.0, "dimensions_of_bonding": 3, "is_polar": false, "nearest_neighbours_Å": {"Ce–Mn": 2.08, "Mn–Al": 2.63}, "neighbours": {"Ce": "3 Mn (1 at 2.08 and 2 at 3.24 Å), 10 Al (2 at 3.17, 4 at 3.20 and 4 at 3.23 Å) and 2 Ce at 3.91 Å", "Mn": "3 Ce (1 at 2.08 and 2 at 3.24 Å) and 6 Al (4 at 2.63 and 2 at 2.66 Å)", "Al": "3 Mn (2 at 2.63 and 1 at 2.66 Å), 4 Al (2 at 2.75, 1 at 2.96 and 1 at 3.20 Å) and 5 Ce (1 at 3.17, 2 at 3.20 and 2 at 3.23 Å)"}, "lowest_mixture_of_other_formulas": [{"formula": "CeMn2Al3", "space_group": "P6/mmm", "share_of_atoms": 0.5, "formation_energy_eV_per_atom": -0.386, "structure_is_by_analogy": true}, {"formula": "CeAl2", "space_group": "Fd-3m", "share_of_atoms": 0.25, "formation_energy_eV_per_atom": -0.521, "structure_is_from": "the Materials Project"}, {"formula": "CeMnAl", "space_group": "Imma", "share_of_atoms": 0.25, "formation_energy_eV_per_atom": -0.292, "structure_is_from": "the Materials Project"}], "energy_above_that_mixture_meV_per_atom": 39}, "notes_on_the_results": {"notes": ["The magnetic order is undecided, since the lowest states are too close to rank with confidence.", "It has no gap, as the valence and conduction bands overlap, by at least 0.59 eV."]}, "run_times": {"relaxation_and_ground_state": ["The learned potential PET-OMat, first guess at the structure, which DFT may not use (8 atoms): 9 s on 4 vCPUs (AMD EPYC).", "r²SCAN single point, 9 runs (8 atoms): from 6 s (72 k-points, spin-polarised) to 37 s (400 k-points, spin-polarised, light settings) on 4 vCPUs (Intel Xeon), summing to 3.2 min.", "r²SCAN single point, 19 runs (spin-polarised): from 9 s (16 atoms, 200 k-points, light settings) to 1.8 min (32 atoms, 216 k-points, light settings) on 16 vCPUs, summing to 6.9 min.", "r²SCAN relaxation, 8 runs: from 8 s (8 atoms, 288 k-points, spin-polarised, 2 steps) to 37 s (16 atoms, 144 k-points, spin-polarised, 8 steps) on 16 vCPUs, summing to 3.4 min.", "r²SCAN single point, 2 runs (8 atoms, spin-polarised, light settings): 52 s (320 k-points) and 66 s (288 k-points) on 4 vCPUs.", "r²SCAN single point with band energies, 4 runs (8 atoms, 800 k-points, spin-polarised): from 21 s (bands at 22 k-points) to 56 s (bands at 270 k-points) on 16 vCPUs (Intel Xeon), summing to 2.5 min.", "Together these used 3.8 vCPU-hours."]}}